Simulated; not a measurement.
{"formula": "NaCl", "space_group": "Fm-3m", "property": "an insulator's quasiparticle gap, as photoemission measures it", "method": {"name": "G₀W₀, starting from the crystal as relaxed in r²SCAN", "program": "dft", "settings": {"start": "HSE06"}, "as_run": ["G₀W₀ from HSE06, by the DFT code, on the structure that r²SCAN relaxed in the DFT code, with the screening's full dependence on frequency and without spin–orbit coupling or phonons."], "by_quantity": ["band gap, least direct gap: G₀W₀ from HSE06"], "in_general": "One step of many-body perturbation theory corrects a starting functional's band edges for screened exchange and correlation. Excitons, phonons and spin–orbit coupling, which usually lower absorption edges, are left out. Started from r²SCAN it averaged 0.1 eV above 24 simple solids' measured gaps, and started from HSE06 0.3, scattering by 0.2. From r²SCAN, shallow filled d levels left gaps too narrow, by 1.4 eV in CuCl and 0.5 in ZnO, probably partly because our basis is incomplete. The DFT code calculates the quasiparticle levels. Our own scripts extrapolate them in plane waves and k-points, interpolate the corrections onto the crystal's denser bands, and for heavy atoms may estimate spin–orbit coupling from its effect in r²SCAN."}, "notes": ["G₀W₀ from HSE06, by the DFT code, on the structure that r²SCAN relaxed in the DFT code, with the screening's full dependence on frequency and without spin–orbit coupling or phonons."], "structure": {"cell": {"a": 5.606}, "sites": [["Na", "4a", 0, 0, 0], ["Cl", "4b", 0.5, 0.5, 0.5]], "relaxed_in": "r²SCAN", "starting_structure": "a measured one from the Crystallography Open Database"}, "values": {"band_gap_by_G₀W₀_from_HSE06_in_eV": 8.82, "least_direct_gap_by_G₀W₀_from_HSE06_in_eV": 8.82, "excess_of_the_least_direct_gap_over_the_band_gap_by_G₀W₀_from_HSE06_in_eV": 0}, "notes_on_the_results": {"notes": ["Band gap by G₀W₀: 8.82 eV, direct, at Γ. Other k-points, in another valley or along a flat band, lie so near an edge in energy that whether the gap is direct is too close to tell. Taken at face value, the valence band is 0.04 eV lower at a point near k = (0.18, 0.18, 0) than at Γ. Here k is in the reciprocal axes of the conventional cell.", "In HSE06, G₀W₀'s two edge states lie 6.56 eV apart. With bare exact exchange in place of HSE06's exchange and correlation they would lie 13.6 eV apart, so screening takes back 4.8 eV. The quasiparticles' weights Z are 0.83 at the top and 0.88 at the bottom.", "Convergence: 128 k-points, with the screening and the empty bands cut off at 100 eV, give an unconverged 8.50 eV. Extrapolating the mesh, from 64 and 128 points, changes that by −0.02 eV. Extrapolating the basis, by runs with harder PAW files and cutoffs of up to 600 eV on a coarser mesh, from r²SCAN, changes it by +0.34 eV. The numerical error is about ±0.06 eV, mostly from the basis."], "on_the_method": {"caveats": ["The numerical error is about ±0.06 eV, mostly from the basis."], "uncertainty_of_the_calculation": {"band gap": "0.06 eV"}}}, "run_times": {"this_calculation": ["G₀W₀@HSE06 quasiparticle energies with their ground state, 2 runs (2 atoms, 108 bands, 100 eV screening cutoff): 10 s (4×4×4 k-mesh) and 19 s (128 k-points) on 4 vCPUs (Intel Xeon).", "G₀W₀@r²SCAN quasiparticle energies with their ground state, 4 runs (2 atoms, 2×2×2 k-mesh): from 1 s (108 bands, 100 eV screening cutoff) to 85 s (1,478 bands, 600 eV screening cutoff) on 4 vCPUs (Intel Xeon), summing to 2.0 min.", "r²SCAN single point with band energies (2 atoms, 6×6×6 k-mesh, bands at 9 k-points): 3 s on 4 vCPUs (Intel Xeon).", "Together these used 10 vCPU-minutes."]}}